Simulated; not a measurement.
{"series": "on α-cristobalite SiO₂(101) with 4.9 single silanols per nm²: first MCl₅ binds at O–H and loses Cl as HCl; and in this step H₂ replaces the grafted group's Cl with H, releasing HCl", "what_changes": "the central atom M", "about": "These values are gathered from the members' own records, and the series may have further members that aren't given here. A pair of members is compared in the methods that have both. The methods disagree on it if two put it in opposite orders, each by more than any stated margin, and it's otherwise too close to tell if one is within that margin. Signs are counted likewise. A percentage is null where the mean size is within the margin. Agreement between methods doesn't show that they're right.", "quantities": [{"quantity": "the barrier from the lowest earlier minimum on the surface to the saddle, in eV", "methods_and_checks": ["Plane-wave PAW DFT on slabs in the DFT code, with no zero-point terms. A learned potential proposed the structures, r²SCAN+rVV10 converged them, and any other method is a single point on those. This sort of step missed our check against measurements. Against 4 measured apparent activation energies, of silanes with silica's OH and of water with Al–CH₃, with zero-point terms added, r²SCAN+rVV10 was off by 0.27 eV on average (31% of their mean size), and too low in 2. On the same structures the error was 0.26 eV (30%) in HSE06-D3(BJ), 0.28 eV (33%) in rev-vdW-DF2, 0.48 eV (56%) in RPBE. Of 5 differences over 0.3 eV between those cases, r²SCAN+rVV10 had the right sign in 3, and was off by 0.45 eV (55%) on average. One reference was measured in supercritical CO₂, and one is our slope through two measured rates. No barrier of a metal precursor, or on a nitride, was checked. As a rough test of energies, one molecule's ligand exchanges in r²SCAN+rVV10 released this share of a whole cycle's measured heat, which includes the film's condensation: 72% for Al₂O₃. RPBE has no dispersion term, so can put a state that dispersion binds, as it does a large adsorbed molecule, far too high. The methods' agreement is therefore also counted without it. A value “on a cluster” is a hybrid's on the slab, corrected to the named method on a cluster that is cut from it, and so isn't independent of that hybrid's."], "members": [{"member": "Mo", "r²SCAN+rVV10": 0.91, "HSE06-D3(BJ)": 1.01, "rev-vdW-DF2": 0.99, "RPBE": 1.14}, {"member": "W", "r²SCAN+rVV10": 1.07, "HSE06-D3(BJ)": 0.95, "rev-vdW-DF2": 1.08, "RPBE": 0.85, "ωB97M-V on a cluster": 1.15}], "agreement": {"margin": 0.03, "all methods but RPBE and ωB97M-V on a cluster": {"on_each_member's_sign": {"agree": 2, "disagree": 0}, "on_each_pair's_order": {"agree": 0, "disagree": 1}}, "all methods": {"on_each_member's_sign": {"agree": 2, "disagree": 0}, "on_each_pair's_order": {"agree": 0, "disagree": 1}}, "HSE06-D3(BJ) against r²SCAN+rVV10": {"on_each_member's_sign": {"agree": 2, "disagree": 0}, "on_each_pair's_order": {"agree": 0, "disagree": 1}, "mean_difference": -0.01, "mean_absolute_difference_as_percent_of_the_mean_size": 11.1, "mean_absolute_difference_in_changes_between_members_as_percent_of_their_mean_size": 137.5}, "rev-vdW-DF2 against r²SCAN+rVV10": {"on_each_member's_sign": {"agree": 2, "disagree": 0}, "on_each_pair's_order": {"agree": 1, "disagree": 0}, "mean_difference": 0.045, "mean_absolute_difference_as_percent_of_the_mean_size": 4.5, "mean_absolute_difference_in_changes_between_members_as_percent_of_their_mean_size": 43.7}, "RPBE against r²SCAN+rVV10": {"on_each_member's_sign": {"agree": 2, "disagree": 0}, "on_each_pair's_order": {"agree": 0, "disagree": 1}, "mean_difference": 0.005, "mean_absolute_difference_as_percent_of_the_mean_size": 22.7, "mean_absolute_difference_in_changes_between_members_as_percent_of_their_mean_size": 281.2}}}, {"quantity": "the largest rise on the whole way from the reactants to the products, any desorption included, in eV", "methods_and_checks": ["Plane-wave PAW DFT on slabs in the DFT code, with no zero-point terms. A learned potential proposed the structures, r²SCAN+rVV10 converged them, and any other method is a single point on those. This sort of step missed our check against measurements. Against 4 measured apparent activation energies, of silanes with silica's OH and of water with Al–CH₃, with zero-point terms added, r²SCAN+rVV10 was off by 0.27 eV on average (31% of their mean size), and too low in 2. On the same structures the error was 0.26 eV (30%) in HSE06-D3(BJ), 0.28 eV (33%) in rev-vdW-DF2, 0.48 eV (56%) in RPBE. Of 5 differences over 0.3 eV between those cases, r²SCAN+rVV10 had the right sign in 3, and was off by 0.45 eV (55%) on average. One reference was measured in supercritical CO₂, and one is our slope through two measured rates. No barrier of a metal precursor, or on a nitride, was checked. As a rough test of energies, one molecule's ligand exchanges in r²SCAN+rVV10 released this share of a whole cycle's measured heat, which includes the film's condensation: 72% for Al₂O₃. RPBE has no dispersion term, so can put a state that dispersion binds, as it does a large adsorbed molecule, far too high. The methods' agreement is therefore also counted without it. A value “on a cluster” is a hybrid's on the slab, corrected to the named method on a cluster that is cut from it, and so isn't independent of that hybrid's."], "members": [{"member": "Mo", "r²SCAN+rVV10": 0.99, "CCSD(T) on a cluster": 0.75, "HSE06-D3(BJ)": 1.01, "rev-vdW-DF2": 1.03, "RPBE": 1.17, "ωB97M-V on a cluster": 0.69}, {"member": "W", "r²SCAN+rVV10": 1.18, "HSE06-D3(BJ)": 0.95, "rev-vdW-DF2": 1.13, "RPBE": 0.87, "ωB97M-V on a cluster": 1.15}], "agreement": {"margin": 0.03, "all methods but CCSD(T) on a cluster and RPBE and ωB97M-V on a cluster": {"on_each_member's_sign": {"agree": 2, "disagree": 0}, "on_each_pair's_order": {"agree": 0, "disagree": 1}}, "all methods": {"on_each_member's_sign": {"agree": 2, "disagree": 0}, "on_each_pair's_order": {"agree": 0, "disagree": 1}}, "HSE06-D3(BJ) against r²SCAN+rVV10": {"on_each_member's_sign": {"agree": 2, "disagree": 0}, "on_each_pair's_order": {"agree": 0, "disagree": 1}, "mean_difference": -0.105, "mean_absolute_difference_as_percent_of_the_mean_size": 11.5, "mean_absolute_difference_in_changes_between_members_as_percent_of_their_mean_size": 131.6}, "rev-vdW-DF2 against r²SCAN+rVV10": {"on_each_member's_sign": {"agree": 2, "disagree": 0}, "on_each_pair's_order": {"agree": 1, "disagree": 0}, "mean_difference": -0.005, "mean_absolute_difference_as_percent_of_the_mean_size": 4.1, "mean_absolute_difference_in_changes_between_members_as_percent_of_their_mean_size": 47.4}, "RPBE against r²SCAN+rVV10": {"on_each_member's_sign": {"agree": 2, "disagree": 0}, "on_each_pair's_order": {"agree": 0, "disagree": 1}, "mean_difference": -0.065, "mean_absolute_difference_as_percent_of_the_mean_size": 22.6, "mean_absolute_difference_in_changes_between_members_as_percent_of_their_mean_size": 257.9}, "ωB97M-V on a cluster against r²SCAN+rVV10": {"on_each_member's_sign": {"agree": 2, "disagree": 0}, "on_each_pair's_order": {"agree": 1, "disagree": 0}, "mean_difference": -0.165, "mean_absolute_difference_as_percent_of_the_mean_size": 15.2, "mean_absolute_difference_in_changes_between_members_as_percent_of_their_mean_size": 142.1}}}, {"quantity": "the saddle's energy from the gas, in eV", "methods_and_checks": ["Plane-wave PAW DFT on slabs in the DFT code, with no zero-point terms. A learned potential proposed the structures, r²SCAN+rVV10 converged them, and any other method is a single point on those. This sort of step missed our check against measurements. Against 4 measured apparent activation energies, of silanes with silica's OH and of water with Al–CH₃, with zero-point terms added, r²SCAN+rVV10 was off by 0.27 eV on average (31% of their mean size), and too low in 2. On the same structures the error was 0.26 eV (30%) in HSE06-D3(BJ), 0.28 eV (33%) in rev-vdW-DF2, 0.48 eV (56%) in RPBE. Of 5 differences over 0.3 eV between those cases, r²SCAN+rVV10 had the right sign in 3, and was off by 0.45 eV (55%) on average. One reference was measured in supercritical CO₂, and one is our slope through two measured rates. No barrier of a metal precursor, or on a nitride, was checked. As a rough test of energies, one molecule's ligand exchanges in r²SCAN+rVV10 released this share of a whole cycle's measured heat, which includes the film's condensation: 72% for Al₂O₃. RPBE has no dispersion term, so can put a state that dispersion binds, as it does a large adsorbed molecule, far too high. The methods' agreement is therefore also counted without it. A value “on a cluster” is a hybrid's on the slab, corrected to the named method on a cluster that is cut from it, and so isn't independent of that hybrid's."], "members": [{"member": "Mo", "r²SCAN+rVV10": 0.84, "HSE06-D3(BJ)": 0.92, "rev-vdW-DF2": 0.91, "RPBE": 1.17}, {"member": "W", "r²SCAN+rVV10": 0.98, "HSE06-D3(BJ)": 0.83, "rev-vdW-DF2": 1.0, "RPBE": 0.87, "ωB97M-V on a cluster": 1.04}], "agreement": {"margin": 0.03, "all methods but RPBE and ωB97M-V on a cluster": {"on_each_member's_sign": {"agree": 2, "disagree": 0}, "on_each_pair's_order": {"agree": 0, "disagree": 1}}, "all methods": {"on_each_member's_sign": {"agree": 2, "disagree": 0}, "on_each_pair's_order": {"agree": 0, "disagree": 1}}, "HSE06-D3(BJ) against r²SCAN+rVV10": {"on_each_member's_sign": {"agree": 2, "disagree": 0}, "on_each_pair's_order": {"agree": 0, "disagree": 1}, "mean_difference": -0.035, "mean_absolute_difference_as_percent_of_the_mean_size": 12.6, "mean_absolute_difference_in_changes_between_members_as_percent_of_their_mean_size": 164.3}, "rev-vdW-DF2 against r²SCAN+rVV10": {"on_each_member's_sign": {"agree": 2, "disagree": 0}, "on_each_pair's_order": {"agree": 1, "disagree": 0}, "mean_difference": 0.045, "mean_absolute_difference_as_percent_of_the_mean_size": 4.9, "mean_absolute_difference_in_changes_between_members_as_percent_of_their_mean_size": 35.7}, "RPBE against r²SCAN+rVV10": {"on_each_member's_sign": {"agree": 2, "disagree": 0}, "on_each_pair's_order": {"agree": 0, "disagree": 1}, "mean_difference": 0.11, "mean_absolute_difference_as_percent_of_the_mean_size": 24.2, "mean_absolute_difference_in_changes_between_members_as_percent_of_their_mean_size": 314.3}}}, {"quantity": "the adsorption energy, in eV", "methods_and_checks": ["Plane-wave PAW DFT on slabs in the DFT code, with no zero-point terms. A learned potential proposed the structures, r²SCAN+rVV10 converged them, and any other method is a single point on those. This sort of step missed our check against measurements. Against 4 measured apparent activation energies, of silanes with silica's OH and of water with Al–CH₃, with zero-point terms added, r²SCAN+rVV10 was off by 0.27 eV on average (31% of their mean size), and too low in 2. On the same structures the error was 0.26 eV (30%) in HSE06-D3(BJ), 0.28 eV (33%) in rev-vdW-DF2, 0.48 eV (56%) in RPBE. Of 5 differences over 0.3 eV between those cases, r²SCAN+rVV10 had the right sign in 3, and was off by 0.45 eV (55%) on average. One reference was measured in supercritical CO₂, and one is our slope through two measured rates. No barrier of a metal precursor, or on a nitride, was checked. As a rough test of energies, one molecule's ligand exchanges in r²SCAN+rVV10 released this share of a whole cycle's measured heat, which includes the film's condensation: 72% for Al₂O₃. RPBE has no dispersion term, so can put a state that dispersion binds, as it does a large adsorbed molecule, far too high. The methods' agreement is therefore also counted without it. A value “on a cluster” is a hybrid's on the slab, corrected to the named method on a cluster that is cut from it, and so isn't independent of that hybrid's."], "members": [{"member": "Mo", "r²SCAN+rVV10": -0.07, "CCSD(T) on a cluster": -0.09, "HSE06-D3(BJ)": -0.09, "rev-vdW-DF2": -0.08, "RPBE": 0.04, "ωB97M-V on a cluster": -0.08}, {"member": "W", "r²SCAN+rVV10": -0.09, "HSE06-D3(BJ)": -0.11, "rev-vdW-DF2": -0.08, "RPBE": 0.02, "ωB97M-V on a cluster": -0.11}], "agreement": {"margin": 0.03, "all methods but CCSD(T) on a cluster and RPBE and ωB97M-V on a cluster": {"on_each_member's_sign": {"agree": 2, "disagree": 0}, "on_each_pair's_order": {"agree": 0, "disagree": 0, "too_close_to_tell": 1}}, "all methods": {"on_each_member's_sign": {"agree": 0, "disagree": 1, "too_close_to_tell": 1}, "on_each_pair's_order": {"agree": 0, "disagree": 0, "too_close_to_tell": 1}}, "HSE06-D3(BJ) against r²SCAN+rVV10": {"on_each_member's_sign": {"agree": 2, "disagree": 0}, "on_each_pair's_order": {"agree": 0, "disagree": 0, "too_close_to_tell": 1}, "mean_difference": -0.02, "mean_absolute_difference_as_percent_of_the_mean_size": 25.0, "mean_absolute_difference_in_changes_between_members_as_percent_of_their_mean_size": null}, "rev-vdW-DF2 against r²SCAN+rVV10": {"on_each_member's_sign": {"agree": 2, "disagree": 0}, "on_each_pair's_order": {"agree": 0, "disagree": 0, "too_close_to_tell": 1}, "mean_difference": 0.0, "mean_absolute_difference_as_percent_of_the_mean_size": 12.5, "mean_absolute_difference_in_changes_between_members_as_percent_of_their_mean_size": null}, "RPBE against r²SCAN+rVV10": {"on_each_member's_sign": {"agree": 0, "disagree": 1, "too_close_to_tell": 1}, "on_each_pair's_order": {"agree": 0, "disagree": 0, "too_close_to_tell": 1}, "mean_difference": 0.11, "mean_absolute_difference_as_percent_of_the_mean_size": 137.5, "mean_absolute_difference_in_changes_between_members_as_percent_of_their_mean_size": null}, "ωB97M-V on a cluster against r²SCAN+rVV10": {"on_each_member's_sign": {"agree": 2, "disagree": 0}, "on_each_pair's_order": {"agree": 0, "disagree": 0, "too_close_to_tell": 1}, "mean_difference": -0.015, "mean_absolute_difference_as_percent_of_the_mean_size": 18.8, "mean_absolute_difference_in_changes_between_members_as_percent_of_their_mean_size": null}}}, {"quantity": "the reaction energy, in eV", "methods_and_checks": ["Plane-wave PAW DFT on slabs in the DFT code, with no zero-point terms. A learned potential proposed the structures, r²SCAN+rVV10 converged them, and any other method is a single point on those. This sort of step missed our check against measurements. Against 4 measured apparent activation energies, of silanes with silica's OH and of water with Al–CH₃, with zero-point terms added, r²SCAN+rVV10 was off by 0.27 eV on average (31% of their mean size), and too low in 2. On the same structures the error was 0.26 eV (30%) in HSE06-D3(BJ), 0.28 eV (33%) in rev-vdW-DF2, 0.48 eV (56%) in RPBE. Of 5 differences over 0.3 eV between those cases, r²SCAN+rVV10 had the right sign in 3, and was off by 0.45 eV (55%) on average. One reference was measured in supercritical CO₂, and one is our slope through two measured rates. No barrier of a metal precursor, or on a nitride, was checked. As a rough test of energies, one molecule's ligand exchanges in r²SCAN+rVV10 released this share of a whole cycle's measured heat, which includes the film's condensation: 72% for Al₂O₃. RPBE has no dispersion term, so can put a state that dispersion binds, as it does a large adsorbed molecule, far too high. The methods' agreement is therefore also counted without it. A value “on a cluster” is a hybrid's on the slab, corrected to the named method on a cluster that is cut from it, and so isn't independent of that hybrid's."], "members": [{"member": "Mo", "r²SCAN+rVV10": 0.92, "CCSD(T) on a cluster": 0.66, "HSE06-D3(BJ)": 0.71, "rev-vdW-DF2": 0.95, "RPBE": 0.62, "ωB97M-V on a cluster": 0.6}, {"member": "W", "note": "In HSE06-D3(BJ) and RPBE another of its products lies lower.", "r²SCAN+rVV10": 1.01, "HSE06-D3(BJ)": 0.87, "rev-vdW-DF2": 1.01, "RPBE": 0.7}], "agreement": {"margin": 0.03, "all methods but CCSD(T) on a cluster and RPBE and ωB97M-V on a cluster": {"on_each_member's_sign": {"agree": 2, "disagree": 0}, "on_each_pair's_order": {"agree": 1, "disagree": 0}}, "all methods": {"on_each_member's_sign": {"agree": 2, "disagree": 0}, "on_each_pair's_order": {"agree": 1, "disagree": 0}}, "HSE06-D3(BJ) against r²SCAN+rVV10": {"on_each_member's_sign": {"agree": 2, "disagree": 0}, "on_each_pair's_order": {"agree": 1, "disagree": 0}, "mean_difference": -0.175, "mean_absolute_difference_as_percent_of_the_mean_size": 18.1, "mean_absolute_difference_in_changes_between_members_as_percent_of_their_mean_size": 77.8}, "rev-vdW-DF2 against r²SCAN+rVV10": {"on_each_member's_sign": {"agree": 2, "disagree": 0}, "on_each_pair's_order": {"agree": 1, "disagree": 0}, "mean_difference": 0.015, "mean_absolute_difference_as_percent_of_the_mean_size": 1.6, "mean_absolute_difference_in_changes_between_members_as_percent_of_their_mean_size": 33.3}, "RPBE against r²SCAN+rVV10": {"on_each_member's_sign": {"agree": 2, "disagree": 0}, "on_each_pair's_order": {"agree": 1, "disagree": 0}, "mean_difference": -0.305, "mean_absolute_difference_as_percent_of_the_mean_size": 31.6, "mean_absolute_difference_in_changes_between_members_as_percent_of_their_mean_size": 11.1}}}]}